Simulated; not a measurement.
{"formula": "BiMgF5", "space_group": "Immm", "property": "band gap", "method": {"name": "HSE06, without phonons or spin–orbit coupling, but for the values that name the coupling", "program": "dft", "known_error": "In our tests on 56 compounds of Tl, Pb or Bi, HSE06 without spin–orbit coupling missed the measured gap by 0.5 eV on average, and was usually too wide."}, "notes": ["The change that spin–orbit coupling makes to the gap is from HSE06 made self-consistent with it.", "In our tests on 16 gaps under 4 eV, HSE06 with the coupling was 0.2 eV narrower than measured on average, and it can be 1 eV narrower in an ionic crystal.", "Coordinates of k are in the reciprocal axes of the conventional cell."], "values": {"band_gap_eV": 4.84, "gap_type": "indirect", "valence_top_at": "zone-boundary point k = (0.5, 0.5, 0)", "conduction_bottom_at": "zone-boundary point k = (0, 0.5, 0.5)", "least_direct_gap_eV": 5.37, "least_direct_gap_at": "zone-boundary point k = (0, 0.5, 0.5)", "band_gap_with_spin_orbit_eV": 4.32, "least_direct_gap_with_spin_orbit_eV": 4.87}, "structure": {"cell": {"a": 3.901, "b": 6.615, "c": 8.331}, "sites": [["Bi", "2a", 0, 0, 0], ["Mg", "2c", 0.5, 0.5, 0], ["F", "2d", 0.5, 0, 0.5], ["F", "4h", 0, 0.3028, 0.5], ["F", "4i", 0, 0, 0.2627]], "relaxed_in": "r²SCAN", "starting_structure": "a calculated one from the Alexandria database"}, "ground_state": {"method": "r²SCAN", "program": "dft", "energy_above_hull_meV_per_atom": 123, "band_gap_eV": 3.92, "band_gap_with_spin_orbit_eV": 3.42, "magnetic_order": "none"}, "notes_on_the_results": {"notes": ["The remaining notes are on the crystal's structure and ground state.", "Another structure of this formula, one from the Materials Project in space group C2/c, lies 62 meV per atom below the crystal."]}, "run_times": {"this_property": ["HSE06 single point with band energies, 2 runs (7 atoms, 45 k-points): 6 s (bands at 2 k-points) and 9 s (bands at 4 k-points) on 16 vCPUs (Intel Xeon).", "HSE06+SOC single point with band energies (7 atoms, 45 k-points, bands at 2 k-points): 31 s on 16 vCPUs (Intel Xeon).", "Together these used 12 vCPU-minutes."]}}